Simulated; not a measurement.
{"formula": "Mg2TaN3", "space_group": "C2/m", "property": "point defect", "of": {"defect": "N vacancy", "site": ["N", "8j", 0.2479, 0.1743, 0.2672]}, "method": {"name": "HSE06 supercell at one k-point, with the atoms held where r²SCAN left them after a search in PBEsol, and corrected for its size", "program": "VASP 6.6.1, with our DFT code for the band gap and the permittivities, and pydefect 0.10.1 for the correction", "known_error": "Seven anion vacancies' levels were 0.5 eV from measured ones on average."}, "notes": ["A shallow level's depth isn't the hybrid's own, since the model takes its mass and permittivity from the study in r²SCAN.", "The remaining notes are on the crystal's structure and ground state.", "The gap in r²SCAN is typically 20 to 30% too narrow, by our tests."], "caution": "Some of these results are doubtful; see the notes after them.", "values": {"host_band_gap_eV": 2.13, "stable_charges": [3, 2, 1, 0], "further_charges_may_be_stable": true, "transition_levels": [{"charges": "+3/+2", "above_valence_band_eV": 1.13, "below_conduction_band_eV": 1.0}, {"charges": "+2/+1", "above_valence_band_eV": 1.61, "below_conduction_band_eV": 0.52}, {"charges": "+1/0", "above_valence_band_eV": 2.13, "below_conduction_band_eV": 0.0, "kind": "shallow donor"}]}, "structure": {"cell": {"a": 5.35, "b": 9.251, "c": 5.351, "beta": 109.64}, "sites": [["Mg", "2a", 0, 0, 0], ["Mg", "2d", 0, 0.5, 0.5], ["Mg", "4g", 0, 0.3372, 0], ["Ta", "4h", 0, 0.168, 0.5], ["N", "4i", 0.2308, 0, 0.7377], ["N", "8j", 0.2479, 0.1743, 0.2672]], "relaxed_in": "r²SCAN", "starting_structure": "a guess, made by putting other elements into another crystal's structure, and relaxing or resizing it with learned potentials"}, "ground_state": {"method": "r²SCAN", "program": "our DFT code", "energy_above_hull_meV_per_atom": 0, "magnetic_order": "none"}, "notes_on_the_results": {"notes": ["Charges from +3 to +1 were calculated, in a supercell of 96 atoms whose images lie 10.7 Å apart. There, at one mean-value k-point, away from Γ, VASP relaxed six defect structures with PBEsol, and then, with r²SCAN, the best at each charge that the defect held. A relaxation stops, often at its first step in the second functional, once it is predicted to gain under 4 meV more in the first or 8 meV in the second, and that gain is counted. One that runs out of steps may have up to 50 meV left. The size correction (after Kumagai and Oba) uses a static permittivity of 22 to 81 by axis. Of two sites it is on the one that is lowest at a charge of +3, by 0.37 eV in PBEsol. Its other charges were started only there, and on another site its levels may differ.", "VASP then ran HSE06 on three of the defect's structures and on the perfect cell, with the atoms held. Those are the states that were stable in r²SCAN or might become so, and the hybrid hasn't tested any other charge. The valence-band top is the perfect cell's highest level, moved by r²SCAN's step from its k-point to the true top, and the gap of 2.1 eV is HSE06's by our DFT code. These values leave out spin–orbit coupling, which narrows the ground state's gap by 0.03 eV.", "As the Fermi level rises through the gap, the defect's charge goes from +3 to +2, then +1, then 0. (+3/+2) lies 1.13 eV above the valence-band top and 1.00 eV below the conduction-band bottom. (+2/+1) lies 1.61 eV above the valence-band top and 0.52 eV below the conduction-band bottom. (+1/0) is shallow: no supercell had that charge, and a hydrogen-like model with a calculated band mass of 0.42 free-electron masses binds it by under 0.01 eV. No negative state was found to be stable in the gap.", "Counting from the valence-band top, the study from r²SCAN's energies, in the same gap, has (+3/+2) at 1.14 eV; (+2/+1) at 1.71 eV; (+1/0) shallow, under 0.01 eV from the conduction-band bottom by a hydrogen-like model.", "At a charge of +3, its 2 nearest Ta (at first 2.10 Å away) move about 0.25 Å outwards, and its 4 nearest Mg (at first 2.19 to 2.27 Å away) move about 0.2 Å outwards. At a charge of +2, with one unpaired electron and 41% of the atoms' spin on two Ta and three N, its 2 nearest Ta (at first 2.10 Å away) move about 0.2 Å outwards, and its 4 nearest Mg (at first 2.19 to 2.27 Å away) move about 0.1 Å outwards. At a charge of +1, its 2 nearest Ta (at first 2.10 Å away) move about 0.15 Å outwards, and its 4 nearest Mg (at first 2.19 to 2.27 Å away) move about 0.05 Å outwards.", "No run was made at a charge of 0, so a deeper state there isn't ruled out. No run was made at a negative charge, since the search stops where PBEsol shows no level of the defect's own for more electrons, so such a state isn't ruled out. No search was made for a distortion that traps its electron on the host's atoms, and one so light is taken to stay free."]}, "run_times": {"this_property": ["Our DFT code, r²SCAN single point (12 atoms, 84 k-points): 6 s on 4 vCPUs (AMD EPYC).", "Our DFT code, HSE06 single point with band energies (12 atoms, 84 k-points, bands at 2 k-points): 51 s on 16 vCPUs (AMD EPYC).", "Our DFT code, r²SCAN single point with band energies (12 atoms, 180 k-points, bands at 4 k-points): 6 s on 4 vCPUs (AMD EPYC).", "Our DFT code, r²SCAN DFPT Γ-point phonons, permittivity and Born charges with their ground state (12 atoms, 5×5×5 k-mesh, further k-points of its own for the field's response): 26 s on 16 vCPUs (AMD EPYC).", "pydefect, finite-size charge corrections, 12 runs: 2 to 3 s each on 4 vCPUs (AMD EPYC), summing to 32 s.", "Its runs, timed or not, include those on the perfect crystal, and the semilocal search for the defect's structures."]}}